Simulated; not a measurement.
{"formula": "AgMg2GaS4", "space_group": "I-42m", "property": "Pockels effect", "method": {"name": "r²SCAN perturbation theory for χ⁽²⁾, the Raman tensors, the Born charges and the vibrations at Γ, in a clamped cell at 0 K and at low optical frequency", "program": "The DFT code, with our own scripts for combining those by Veithen, Gonze and Ghosez's formula", "known_error": "In our tests on ten bulk crystals with gaps over 1.5 eV in r²SCAN, a main entry was typically 16% from the measured one and 0.6 to 1.3 times it, but three or four times off against films of AlN and GaN, and other entries were rougher."}, "notes": ["r is in Voigt's notation, with x, y and z along a, b and c. Symmetry gives the entries that aren't listed, and all change sign in the inverted crystal.", "Each largest value is over all polarisations of the light and directions of the field. The field's sense, which isn't given, is the one that makes r positive, and its parts' signs follow that.", "A field E changes the refractive index n by −n³rE/2.", "A direction in square brackets is a lattice vector's.", "The remaining notes are on the crystal's structure and ground state.", "r²SCAN puts Cu's and Ag's filled d levels too high, so such a compound's gap is typically 0.6 to 1.1 eV too narrow, and can close."], "values": {"largest_r_pm_per_V": 1.28, "largest_n3r_pm_per_V": 13.6, "largest_n3r_over_the_permittivity_along_the_field_pm_per_V": 1.87, "of_the_largest_r": {"light_polarised": "along [110]", "field": "along c", "electrons_part_pm_per_V": 0.64, "ions_part_pm_per_V": 0.63, "clamped_permittivity_along_the_field": 7.32, "vibrations_that_give_most": [{"frequency_cm-1": 205, "part_pm_per_V": 0.95, "kinetic_energy": "59% on S and 31% on Ga"}, {"frequency_cm-1": 353, "part_pm_per_V": -0.53, "kinetic_energy": "73% on S, 15% on Ga and 12% on Mg"}, {"frequency_cm-1": 307, "part_pm_per_V": 0.31, "kinetic_energy": "67% on Mg, 21% on S and 13% on Ga"}]}, "r_pm_per_V": {"r63": 1.28, "r41": 0.9}, "electrons_parts_pm_per_V": {"r63": 0.64, "r41": 0.68}, "ions_parts_pm_per_V": {"r63": 0.63, "r41": 0.22}, "refractive_indices_for_light_polarised": {"across c": 2.204, "along c": 2.141}}, "structure": {"cell": {"a": 5.737, "c": 10.749}, "sites": [["Ag", "2a", 0, 0, 0], ["Mg", "4d", 0, 0.5, 0.25], ["Ga", "2b", 0, 0, 0.5], ["S", "8i", 0.2285, 0.2285, 0.3763]], "relaxed_in": "r²SCAN", "starting_structure": "a calculated one from the Alexandria database"}, "ground_state": {"method": "r²SCAN", "program": "dft", "energy_above_hull_meV_per_atom": 12, "magnetic_order": "none"}, "notes_on_the_results": {"notes": ["The electrons' response keeps r²SCAN's own gap, which is about 2.7 eV on its k-mesh, though a mesh can miss the band edges. The cell is clamped, as above its acoustic resonances, so the part that a piezoelectric strain adds is left out.", "The product n³r is largest for about the same light and field as r.", "The ratio of n³r to the clamped permittivity along the field is largest for about the same light and field as r."]}, "run_times": {"this_property": ["r²SCAN DFPT Raman tensors and χ⁽²⁾ with their ground state (8 atoms, 4×4×4 k-mesh, 7×7×7 k-mesh for the density and further k-points of its own for the field's response): 72 s on 16 vCPUs (AMD EPYC).", "r²SCAN DFPT Γ-point phonons, permittivity and Born charges with their ground state (8 atoms, 5×5×5 k-mesh, 5×5×5 k-mesh for the density and further k-points of its own for the field's response): 43 s on 4 vCPUs (AMD EPYC 9R45).", "Together these used 22 vCPU-minutes."]}}